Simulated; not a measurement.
{"formula": "Zn2V2O7", "space_group": "C2/c", "property": "point defect", "of": {"defect": "Mn on Zn's site"}, "method": {"name": "HSE06 supercell at one k-point, with the atoms held where r²SCAN left them after a search in PBEsol, and corrected for its size", "program": "VASP 6.6.1, with our DFT code for the band gap and the permittivities, and pydefect 0.10.1 for the correction", "known_error": "Twelve levels of V to Ni in five semiconductors, none an oxide or halide, lay 0.2 eV too near the valence band on average and up to 0.75."}, "notes": ["Charges from +3 to −3 were calculated, in a supercell of 88 atoms whose images lie 10.1 Å apart. There, at one mean-value k-point, away from Γ, VASP relaxed 37 defect structures with PBEsol, and then, with r²SCAN, the best at each charge that the defect held. A relaxation stops, often at its first step in the second functional, once it is predicted to gain under 4 meV more in the first or 8 meV in the second, and that gain is counted. One that runs out of steps may have up to 50 meV left. The size correction (after Kumagai and Oba) uses a static permittivity of 8.7 to 10.6 by axis.", "Where Mn has a partly filled d or f shell, its levels are less sure, since its structures and spins are r²SCAN's, and a hybrid too can misplace such a shell.", "Only the nearest neighbours are listed, so longer bonds may be left out.", "In such a compound of V, HSE06's gap may be too wide as well as too narrow, and the levels' depths err with it.", "The remaining notes are on the crystal's structure and ground state.", "In our tests on thirteen oxides of pentavalent V, the gap in r²SCAN was from 13% narrower than the measured one to 30% wider, and more often wider."], "structure": {"cell": {"a": 7.47, "b": 8.262, "c": 10.1, "beta": 111.62}, "sites": [["Zn", "8f", 0.1773, 0.0744, 0.4791], ["V", "8f", 0.2436, 0.255, 0.7936], ["O", "4e", 0, 0.6879, 0.25], ["O", "8f", 0.1108, 0.096, 0.105], ["O", "8f", 0.2156, 0.2703, 0.3618], ["O", "8f", 0.2169, 0.4163, 0.1143]], "relaxed_in": "r²SCAN", "starting_structure": "a calculated one from the Materials Project"}, "values": {"host_band_gap_eV": 4.04, "stable_charges": [2, 1, 0], "transition_levels": [{"charges": "+2/+1", "above_valence_band_eV": 0.42, "below_conduction_band_eV": 3.62}, {"charges": "+1/0", "above_valence_band_eV": 2.2, "below_conduction_band_eV": 1.83}]}, "ground_state": {"method": "r²SCAN", "program": "our DFT code", "energy_above_hull_meV_per_atom": 0, "magnetic_order": "none"}, "notes_on_the_results": {"notes": ["VASP then ran HSE06 on four of the defect's structures and on the perfect cell, with the atoms held. Those are the states that were stable in r²SCAN or might become so, and the hybrid hasn't tested any other charge. The valence-band top is the perfect cell's highest level, moved by r²SCAN's step from its k-point to the true top, and the gap of 4.0 eV is HSE06's by our DFT code.", "As the Fermi level rises through the gap, the defect's charge goes from +2 to +1, then 0. (+2/+1) lies 0.42 eV above the valence-band top and 3.62 eV below the conduction-band bottom. (+1/0) lies 2.20 eV above the valence-band top and 1.83 eV below the conduction-band bottom. No negative state was found to be stable in the gap.", "Counting from the valence-band top, the study from r²SCAN's energies, in the same gap, has (+2/+1) at 0.98 eV; (+1/0) at 2.34 eV.", "At a charge of +2, with three unpaired electrons and 93% of the atoms' spin on one Mn, it has 5 O at 1.80 to 1.90 Å, where Zn had 5 O at 1.94 to 2.09 Å. At a charge of +1, with four unpaired electrons and 94% of the atoms' spin on one Mn, it has 5 O at 1.87 to 2.03 Å, where Zn had 5 O at 1.94 to 2.09 Å. At a charge of 0, with five unpaired electrons and 90% of the atoms' spin on one Mn, it has 5 O at 1.95 to 2.07 Å, where Zn had 5 O at 1.94 to 2.09 Å."]}, "run_times": {"this_property": ["Our DFT code, r²SCAN single point (22 atoms, 30 k-points): 11 s on 4 vCPUs (AMD EPYC).", "Our DFT code, HSE06 single point with band energies (22 atoms, 30 k-points, bands at 2 k-points): 1.9 min on 16 vCPUs (AMD EPYC).", "Our DFT code, r²SCAN single point with band energies (22 atoms, 75 k-points, bands at 4 k-points): 13 s on 4 vCPUs (AMD EPYC).", "Our DFT code, r²SCAN DFPT Γ-point phonons, permittivity and Born charges with their ground state (22 atoms, 48 k-points, further k-points of its own for the field's response): 45 s on 16 vCPUs (AMD EPYC).", "pydefect, finite-size charge corrections, 40 runs: 2 to 4 s each on 4 vCPUs, summing to 93 s.", "Its runs, timed or not, include those on the perfect crystal, and the semilocal search for the defect's structures."]}}